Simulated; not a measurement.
{"formula": "Sc4CoNi2Au", "space_group": "R-3m", "property": "orbital make-up of the electronic states", "method": {"name": "r²SCAN, with Löwdin's projections of the states", "program": "our DFT code", "known_error": "In our tests on 61 crystals, our DFT code and VASP agreed within 0.05 eV on a centre and 1 point on a share nine times in ten, but another choice of orbitals often changes a share by 10 to 60% of itself, and typically moves a centre by 0.1 eV, or by 0.3 for an early metal's d and 0.7 for a metal's p."}, "notes": ["Our DFT code projects the states on free atoms' orbitals, made orthogonal by Löwdin's method, and our own script averages over energy, so counts and shares are approximate.", "A shell's centre is the mean energy of the middle 80% of its filled states, over all its element's atoms, and its marks are the means around their 10% and 90% points. Its count includes its share of the bonds, so a formally empty shell has one too.", "Energies are from the Fermi level, and states are counted down to −12 eV, or −17 for Sc 3d. A shell may have gaps between its marks, so its centre is a mean and needn't be a level. Weight in a distant band can pull a mark far out, and the centre too.", "Densities of states are of both spins, and are converged to about 5%, except beside narrow peaks and in dips. Those at the Fermi level are averaged over about 0.1 eV, so beside a steep edge they take in its tail.", "The rest of the states lies in shells that aren't named, such as most elements' outer s, or in no orbital, as between the atoms. Most metals' empty p shells aren't projected on, so their neighbours' counts and shares take in part of that weight.", "The d shell of Sc is wide enough to take in part of the neighbours' states, so its weight in the filled states and at the Fermi level can be too high.", "These states are calculated without spin–orbit coupling, which would split Au 5d.", "The remaining notes are on the crystal's structure and ground state.", "r²SCAN puts the magnetic metals Cr, Fe and Co too low in energy beside many of their compounds, so one that has been made can seem unstable, most of all where that element is among its competing phases.", "r²SCAN can give a metal moments that are too large, or that the real one lacks, and can choose the wrong order."], "structure": {"cell": {"a": 4.545, "c": 22.425}, "sites": [["Sc", "6c", 0, 0, 0.1198], ["Sc", "6c", 0, 0, 0.3712], ["Co", "3a", 0, 0, 0], ["Ni", "6c", 0, 0, 0.253], ["Au", "3b", 0, 0, 0.5]], "relaxed_in": "r²SCAN", "starting_structure": "a calculated one from the Alexandria database"}, "values": {"filled_shells": {"Sc 3d": {"electrons_per_atom": 1.9, "centre_eV": -2.09, "lower_mark_eV": -4.7, "upper_mark_eV": -0.5}, "Co 3d": {"electrons_per_atom": 7.9, "centre_eV": -2.12, "lower_mark_eV": -3.3, "upper_mark_eV": -1.2}, "Ni 3d": {"electrons_per_atom": 8.8, "centre_eV": -2.16, "lower_mark_eV": -2.8, "upper_mark_eV": -1.4}, "Au 5d": {"electrons_per_atom": 9.5, "centre_eV": -5.59, "lower_mark_eV": -5.9, "upper_mark_eV": -4.8}}, "states_at_the_fermi_level_per_eV_per_atom": 0.52, "mean_states_per_eV_per_atom_in_ranges_from_the_fermi_level": {"−1.5 to 0 eV": 0.77, "−0.3 to 0 eV": 0.57, "0 to 0.3 eV": 0.63, "0 to 1.5 eV": 0.86}, "shares_at_the_fermi_level_percent": {"Sc 3d": 43, "Ni 3d": 19, "Co 3d": 6, "Au 5d": 3, "the rest": 30}, "states_at_the_fermi_level_per_eV_per_atom_of_its_element": {"Sc 3d": 0.44, "Co 3d": 0.24, "Ni 3d": 0.41, "Au 5d": 0.12}}, "ground_state": {"method": "r²SCAN", "program": "our DFT code", "energy_above_hull_meV_per_atom": 31, "magnetic_order": "antiferromagnetic"}, "notes_on_the_results": {"notes": ["Within 1.5 eV of the Fermi level the density of states, per eV and atom and averaged over about 0.1 eV, is highest (1.65) at −1.40 eV. It stays above half of that from −2.83 to −1.23 eV, which reaches beyond those 1.5 eV. Within 1.5 eV of the Fermi level it is lowest (0.37) at −0.40 eV."]}, "run_times": {"this_property": ["Our DFT code, r²SCAN single point with density of states (16 atoms, 9×9×9 k-mesh, 17×17×17 k-mesh for the density of states, spin-polarised): 9.6 min on 16 vCPUs (AMD EPYC)."]}}